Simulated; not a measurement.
{"material": "KTaO₃/LaScO₃ on KTaO₃(001)", "family": "junctions of perovskite oxides", "design": {"substrate": "KTaO3", "face": "001", "first": "KTaO3", "second": "LaScO3"}, "junction": "KTaO₃/LaScO₃ on KTaO₃(001)", "structure": "perovskite", "substrate": "KTaO₃", "face": "(001)", "method": {"program": "dft", "version": "0.2.0 for most permittivities and relaxations of superlattices", "settings": "PAW at 520 eV. Each layer is relaxed in r²SCAN as a strained bulk crystal. Its band edges are those of a dielectric-dependent hybrid, which is PBE0 with its share of exact exchange set once to the inverse of the layer's electronic permittivity in r²SCAN. r²SCAN adds the shifts from a finer k-mesh and from spin–orbit coupling. The potentials at the atoms of an r²SCAN superlattice line up the two layers, whose middles are held while the interfaces relax, and the barriers are the mean of its two interfaces'."}, "check_against_measurements": {"summary": "The barrier for holes was compared with five measured junctions (Schafranek et al., 2011; Treske et al., 2015; Baniecki et al., 2017; Kim et al., 2019; Hoffmann et al., 2026), which are too few for a verdict. Two of the five are photoemission values that their authors think 0.3 and 0.4 eV too small, and two more junctions were left out since laboratories disagree. Its mean error was 0.58 eV in a value, more than the measured values' mean size of 0.34 eV, and 0.43 eV in a change between two junctions, which beats predicting no change (0.73 eV) only through one of the five. Two barriers calculated as 1.1 eV were measured as 0.16 and 0.30 eV, and one calculated as −0.54 eV as 0.15 eV. HSE06, which hadn't been chosen beforehand, did better on the same five, with 0.37 eV in a value and 0.16 eV in a change. The barrier for electrons did worse than predicting no change, with a mean error of 1.2 eV on six junctions, whose values were derived from valence offsets and gaps, or from tunnelling fits that their authors call underestimates (Kim et al., 2017 and 2019; Cho et al., 2021). Alloys and the gaps are unchecked.", "properties": {"barrier for holes": {"bar": "missed, with too few cases, an error in a change of 0.43 eV, against a bar of 0.35 and 0.73 for predicting no change, and an error in a value of 0.58 eV, against a bar of 0.17", "least_change_taken_as_resolved": "0.75 eV"}}, "failed": {"barrier for electrons": "an error in a change of 0.83 eV, against a bar of 0.13 and 0.27 for predicting no change"}}, "warnings": "An alloy is one small ordered cell, the interfaces are undoped, and the atoms don't vibrate. Whether a layer could be grown, or would relax its strain, separate or take another structure, is untested. Each bulk layer keeps a centre of inversion, so a ferroelectric is calculated unpolarised. The superlattice's free planes can polarise. In five junctions with a titanate, barring their moves in the plane changed the r²SCAN line-up by up to 0.05 eV. Relaxed in the DFT code's r²SCAN, eleven alloys' lattice constants lay from 0.1% below to 0.8% above the interpolated ones, so an alloy's strains can be out by that much. Two B cations in equal amounts are in rock-salt order, whose gap may be far from a random alloy's. The layers share an AO plane at one interface and a BO₂ plane at the other, and the barriers are the mean of the two. Those planes leave no charge even where the cations' valences differ, so any electron gas is left out.", "definitions": "The barrier for electrons is the second layer's conduction edge less the first's, and that for holes is the first's valence edge less the second's. Of the four methods, the last is the result, and the only one that the check against measurements speaks of. The substrate only sets the lattice in the plane. Strain is positive under tension, against a lattice that in an alloy is interpolated linearly between calculated ones.", "barriers_from_the_first_layer_into_the_second_eV": {"r²SCAN": {"electrons": 2.044, "holes": -0.191}, "HSE06": {"electrons": 2.42, "holes": -0.185}, "dielectric-dependent hybrid": {"electrons": 2.4, "holes": -0.121}, "that hybrid with spin–orbit coupling": {"electrons": 2.553, "holes": -0.128}}, "calculated_alignment": "staggered (type II)", "layers": [{"material": "KTaO₃", "is_an_ordered_model_of_an_alloy": false, "strains_along_the_cell_vectors_in_the_plane_percent": [0.0, 0.0], "principal_strains_in_the_plane_percent": [0.0, 0.0], "strain_along_the_growth_percent": -0.0, "mean_bonds_A": {"Ta–O": 1.995}, "mean_B_O_B_angles_degrees": {"in the plane": 180.0, "across the plane": 180.0}, "electronic_permittivity_r2scan": 4.91, "share_of_exact_exchange": 0.204, "orbitals_of_the_edges_r2scan": {"valence": {"O 2p": 1.0}, "conduction": {"Ta 5d": 1.0}}, "gap_eV": {"r²SCAN": 2.626, "HSE06": 3.579, "dielectric-dependent hybrid": 3.922, "that hybrid with spin–orbit coupling": 3.775}, "structure_before_relaxing_A": {"symbols": ["O", "O", "O", "O", "O", "O", "O", "O", "O", "O", "O", "O", "Ta", "Ta", "Ta", "Ta", "K", "K", "K", "K"], "cell": [[5.643, 0.0, 0.0], [0.0, 5.643, 0.0], [0.0, 0.0, 7.98]], "positions": [[1.269675, 1.551825, -0.19951], [4.091175, 1.269675, 0.19951], [1.551825, 4.373325, -0.19951], [4.373325, 4.091175, 0.19951], [0.282136, 0.0, 1.995], [2.539364, 2.8215, 1.995], [1.269675, 1.551825, 4.18951], [4.091175, 1.269675, 3.79049], [1.551825, 4.373325, 4.18951], [4.373325, 4.091175, 3.79049], [-0.282136, 0.0, 5.985], [3.103636, 2.8215, 5.985], [0.0, 0.0, 0.0], [2.8215, 2.8215, 0.0], [0.0, 0.0, 3.99], [2.8215, 2.8215, 3.99], [2.8215, 0.0, 1.995], [0.0, 2.8215, 1.995], [2.8215, 0.0, 5.985], [0.0, 2.8215, 5.985]]}, "structure_after_relaxing_A": {"symbols": ["O", "O", "O", "O", "O", "O", "O", "O", "O", "O", "O", "O", "Ta", "Ta", "Ta", "Ta", "K", "K", "K", "K"], "cell": [[5.643, 0.0, 0.0], [0.0, 5.643, 0.0], [0.0, 0.0, 7.979833]], "positions": [[1.410542, 1.410984, 7.979311], [4.232042, 1.410516, 0.000522], [1.410958, 4.232484, 7.979311], [4.232458, 4.232016, 0.000522], [0.000791, -5.2e-05, 1.994958], [2.820709, 2.821448, 1.994958], [1.410542, 1.410984, 3.990439], [4.232042, 1.410516, 3.989395], [1.410958, 4.232484, 3.990439], [4.232458, 4.232016, 3.989395], [5.642209, 5.2e-05, 5.984875], [2.822291, 2.821552, 5.984875], [0.0, -0.0, 0.0], [2.8215, 2.8215, 0.0], [0.0, -0.0, 3.989917], [2.8215, 2.8215, 3.989917], [2.821659, -0.000217, 1.994958], [-0.000159, 2.821283, 1.994958], [2.821341, 0.000217, 5.984875], [0.000159, 2.821717, 5.984875]]}}, {"material": "LaScO₃", "is_an_ordered_model_of_an_alloy": false, "strains_along_the_cell_vectors_in_the_plane_percent": [-1.57, -1.57], "principal_strains_in_the_plane_percent": [-1.57, -1.57], "strain_along_the_growth_percent": 1.23, "mean_bonds_A": {"Sc–O": 2.09}, "mean_B_O_B_angles_degrees": {"in the plane": 148.6, "across the plane": 149.7}, "electronic_permittivity_r2scan": 4.65, "share_of_exact_exchange": 0.215, "orbitals_of_the_edges_r2scan": {"valence": {"O 2p": 0.959, "La 5p": 0.011, "La 5d": 0.019, "La 4f": 0.006}, "conduction": {"O 2p": 0.025, "Sc 3d": 0.631, "La 5d": 0.108, "La 4f": 0.235}}, "gap_eV": {"r²SCAN": 4.479, "HSE06": 5.815, "dielectric-dependent hybrid": 6.201, "that hybrid with spin–orbit coupling": 6.2}, "structure_before_relaxing_A": {"symbols": ["O", "O", "O", "O", "O", "O", "O", "O", "O", "O", "O", "O", "Sc", "Sc", "Sc", "Sc", "La", "La", "La", "La"], "cell": [[5.643, 0.0, 0.0], [0.0, 5.643, 0.0], [0.0, 0.0, 8.184333]], "positions": [[1.269675, 1.551825, -0.204626], [4.091175, 1.269675, 0.204626], [1.551825, 4.373325, -0.204626], [4.373325, 4.091175, 0.204626], [0.282126, 0.0, 2.046083], [2.539374, 2.8215, 2.046083], [1.269675, 1.551825, 4.296792], [4.091175, 1.269675, 3.887541], [1.551825, 4.373325, 4.296792], [4.373325, 4.091175, 3.887541], [-0.282126, 0.0, 6.13825], [3.103626, 2.8215, 6.13825], [0.0, 0.0, 0.0], [2.8215, 2.8215, 0.0], [0.0, 0.0, 4.092167], [2.8215, 2.8215, 4.092167], [2.8215, 0.0, 2.046083], [0.0, 2.8215, 2.046083], [2.8215, 0.0, 6.13825], [0.0, 2.8215, 6.13825]]}, "structure_after_relaxing_A": {"symbols": ["O", "O", "O", "O", "O", "O", "O", "O", "O", "O", "O", "O", "Sc", "Sc", "Sc", "Sc", "La", "La", "La", "La"], "cell": [[5.643, 0.0, 0.0], [0.0, 5.643, 0.0], [0.0, 0.0, 8.206752]], "positions": [[1.155121, 1.67032, 7.780902], [3.976621, 1.15118, 0.42585], [1.666379, 4.49182, 7.780902], [4.487879, 3.97268, 0.42585], [0.534611, 0.151679, 2.051688], [2.286889, 2.973179, 2.051688], [1.155121, 1.67032, 4.529226], [3.976621, 1.15118, 3.677526], [1.666379, 4.49182, 4.529226], [4.487879, 3.97268, 3.677526], [5.108389, -0.151679, 6.155064], [3.356111, 2.669821, 6.155064], [0.0, 0.0, 0.0], [2.8215, 2.8215, 0.0], [0.0, 0.0, 4.103376], [2.8215, 2.8215, 4.103376], [2.881325, -0.216637, 2.051688], [-0.059825, 2.604863, 2.051688], [2.761675, 0.216637, 6.155064], [0.059825, 3.038137, 6.155064]]}}], "superlattice": {"thicknesses_A": {"KTaO₃": 21.9, "LaScO₃": 26.7}, "atoms_held": [1, 3, 6, 8, 11, 14, 17, 20, 23, 26, 29, 31, 34, 36, 39, 42, 45, 48, 51, 53, 56, 59, 63, 66, 70, 73, 76, 79, 82, 85, 89, 92, 95, 98, 102, 105, 108, 111, 115, 118], "structure_before_relaxing_A": {"symbols": ["O", "O", "O", "O", "O", "O", "O", "O", "O", "O", "O", "O", "O", "O", "O", "O", "O", "O", "O", "O", "O", "O", "O", "O", "O", "O", "O", "O", "O", "O", "O", "O", "O", "Ta", "Ta", "Ta", "Ta", "Ta", "Ta", "Ta", "Ta", "Ta", "Ta", "Ta", "K", "K", "K", "K", "K", "K", "K", "K", "K", "K", "K", "O", "O", "O", "O", "O", "O", "O", "O", "O", "O", "O", "O", "O", "O", "O", "O", "O", "O", "O", "O", "O", "O", "O", "O", "O", "O", "O", "O", "O", "O", "O", "O", "O", "O", "O", "O", "O", "O", "O", "Sc", "Sc", "Sc", "Sc", "Sc", "Sc", "Sc", "Sc", "Sc", "Sc", "Sc", "Sc", "Sc", "La", "La", "La", "La", "La", "La", "La", "La", "La", "La", "La", "La", "La"], "cell": [[5.643, 0.0, 0.0], [0.0, 5.643, 0.0], [0.0, 0.0, 48.616485]], "positions": [[1.410542, 1.410984, 48.615963], [1.410542, 1.410984, 7.979311], [1.410542, 1.410984, 15.959144], [4.232042, 1.410516, 7.980355], [4.232042, 1.410516, 15.960188], [1.410958, 4.232484, 48.615963], [1.410958, 4.232484, 7.979311], [1.410958, 4.232484, 15.959144], [4.232458, 4.232016, 7.980355], [4.232458, 4.232016, 15.960188], [0.000791, 5.642948, 1.994958], [0.000791, 5.642948, 9.974791], [0.000791, 5.642948, 17.954624], [2.820709, 2.821448, 1.994958], [2.820709, 2.821448, 9.974791], [2.820709, 2.821448, 17.954624], [1.410542, 1.410984, 3.990439], [1.410542, 1.410984, 11.970272], [1.410542, 1.410984, 19.950105], [4.232042, 1.410516, 3.989395], [4.232042, 1.410516, 11.969228], [4.232042, 1.410516, 19.949061], [1.410958, 4.232484, 3.990439], [1.410958, 4.232484, 11.970272], [1.410958, 4.232484, 19.950105], [4.232458, 4.232016, 3.989395], [4.232458, 4.232016, 11.969228], [4.232458, 4.232016, 19.949061], [5.642209, 5.2e-05, 5.984875], [5.642209, 5.2e-05, 13.964708], [2.822291, 2.821552, 5.984875], [2.822291, 2.821552, 13.964708], [2.822291, 2.821552, 21.944541], [-0.0, -0.0, -0.0], [-0.0, -0.0, 7.979833], [-0.0, -0.0, 15.959666], [2.8215, 2.8215, 7.979833], [2.8215, 2.8215, 15.959666], [-0.0, -0.0, 3.989917], [-0.0, -0.0, 11.96975], [-0.0, -0.0, 19.949583], [2.8215, 2.8215, 3.989917], [2.8215, 2.8215, 11.96975], [2.8215, 2.8215, 19.949583], [2.821659, 5.642783, 1.994958], [2.821659, 5.642783, 9.974791], [2.821659, 5.642783, 17.954624], [5.642841, 2.821283, 1.994958], [5.642841, 2.821283, 9.974791], [5.642841, 2.821283, 17.954624], [2.821341, 0.000217, 5.984875], [2.821341, 0.000217, 13.964708], [0.000159, 2.821717, 5.984875], [0.000159, 2.821717, 13.964708], [0.000159, 2.821717, 21.944541], [1.155121, 1.67032, 23.570379], [1.155121, 1.67032, 31.777131], [1.155121, 1.67032, 39.983883], [3.976621, 1.15118, 24.422079], [3.976621, 1.15118, 32.628831], [3.976621, 1.15118, 40.835583], [3.976621, 1.15118, 0.42585], [1.666379, 4.49182, 23.570379], [1.666379, 4.49182, 31.777131], [1.666379, 4.49182, 39.983883], [4.487879, 3.97268, 24.422079], [4.487879, 3.97268, 32.628831], [4.487879, 3.97268, 40.835583], [4.487879, 3.97268, 0.42585], [0.534611, 0.151679, 26.047917], [0.534611, 0.151679, 34.254669], [0.534611, 0.151679, 42.461421], [2.286889, 2.973179, 26.047917], [2.286889, 2.973179, 34.254669], [2.286889, 2.973179, 42.461421], [1.155121, 1.67032, 28.525455], [1.155121, 1.67032, 36.732207], [1.155121, 1.67032, 44.938959], [3.976621, 1.15118, 27.673755], [3.976621, 1.15118, 35.880507], [3.976621, 1.15118, 44.087259], [1.666379, 4.49182, 28.525455], [1.666379, 4.49182, 36.732207], [1.666379, 4.49182, 44.938959], [4.487879, 3.97268, 27.673755], [4.487879, 3.97268, 35.880507], [4.487879, 3.97268, 44.087259], [5.108389, 5.491321, 21.944541], [5.108389, 5.491321, 30.151293], [5.108389, 5.491321, 38.358045], [5.108389, 5.491321, 46.564797], [3.356111, 2.669821, 30.151293], [3.356111, 2.669821, 38.358045], [3.356111, 2.669821, 46.564797], [-0.0, -0.0, 23.996229], [-0.0, -0.0, 32.202981], [-0.0, -0.0, 40.409733], [2.8215, 2.8215, 23.996229], [2.8215, 2.8215, 32.202981], [2.8215, 2.8215, 40.409733], [2.8215, 2.8215, 0.0], [-0.0, -0.0, 28.099605], [-0.0, -0.0, 36.306357], [-0.0, -0.0, 44.513109], [2.8215, 2.8215, 28.099605], [2.8215, 2.8215, 36.306357], [2.8215, 2.8215, 44.513109], [2.881325, 5.426363, 26.047917], [2.881325, 5.426363, 34.254669], [2.881325, 5.426363, 42.461421], [5.583175, 2.604863, 26.047917], [5.583175, 2.604863, 34.254669], [5.583175, 2.604863, 42.461421], [2.761675, 0.216637, 21.944541], [2.761675, 0.216637, 30.151293], [2.761675, 0.216637, 38.358045], [2.761675, 0.216637, 46.564797], [0.059825, 3.038137, 30.151293], [0.059825, 3.038137, 38.358045], [0.059825, 3.038137, 46.564797]]}, "structure_after_relaxing_A": {"symbols": ["O", "O", "O", "O", "O", "O", "O", "O", "O", "O", "O", "O", "O", "O", "O", "O", "O", "O", "O", "O", "O", "O", "O", "O", "O", "O", "O", "O", "O", "O", "O", "O", "O", "Ta", "Ta", "Ta", "Ta", "Ta", "Ta", "Ta", "Ta", "Ta", "Ta", "Ta", "K", "K", "K", "K", "K", "K", "K", "K", "K", "K", "K", "O", "O", "O", "O", "O", "O", "O", "O", "O", "O", "O", "O", "O", "O", "O", "O", "O", "O", "O", "O", "O", "O", "O", "O", "O", "O", "O", "O", "O", "O", "O", "O", "O", "O", "O", "O", "O", "O", "O", "Sc", "Sc", "Sc", "Sc", "Sc", "Sc", "Sc", "Sc", "Sc", "Sc", "Sc", "Sc", "Sc", "La", "La", "La", "La", "La", "La", "La", "La", "La", "La", "La", "La", "La"], "cell": [[5.643, 0.0, 0.0], [0.0, 5.643, 0.0], [0.0, 0.0, 48.616485]], "positions": [[1.266717, 1.468663, 48.17157], [1.410542, 1.410984, 7.979311], [1.402126, 1.41571, 15.940085], [4.232042, 1.410516, 7.980355], [4.226827, 1.417142, 15.978903], [1.466009, 4.386117, 48.163329], [1.410958, 4.232484, 7.979311], [1.403406, 4.236438, 15.939802], [4.232458, 4.232016, 7.980355], [4.223655, 4.237418, 15.979045], [0.132528, 5.648949, 1.947284], [0.000791, 5.642948, 9.974791], [0.053873, 5.642633, 17.951729], [2.720527, 2.825789, 2.053158], [2.820709, 2.821448, 9.974791], [2.740203, 2.821686, 17.949579], [1.409295, 1.399342, 4.028828], [1.410542, 1.410984, 11.970272], [1.426747, 1.386852, 20.096642], [4.245725, 1.402227, 3.954852], [4.232042, 1.410516, 11.969228], [4.197513, 1.390277, 19.851444], [1.405168, 4.238003, 4.029553], [1.410958, 4.232484, 11.970272], [1.452756, 4.291322, 20.097942], [4.244978, 4.240548, 3.95529], [4.232458, 4.232016, 11.969228], [4.231012, 4.234245, 19.858104], [5.627509, 3.9e-05, 5.983916], [5.642209, 5.2e-05, 13.964708], [2.836965, 2.821182, 6.003428], [2.822291, 2.821552, 13.964708], [3.024574, 2.742599, 21.865679], [-0.044752, 0.017748, 0.018299], [0.0, 0.0, 7.979833], [0.00468, 0.008428, 15.955706], [2.8215, 2.8215, 7.979833], [2.816559, 2.83028, 15.954], [0.019263, -0.005148, 4.024158], [0.0, 0.0, 11.96975], [-0.037517, 0.069272, 19.960062], [2.822192, 2.81576, 3.957593], [2.8215, 2.8215, 11.96975], [2.830691, 2.907814, 19.955646], [2.841957, 5.634044, 2.007661], [2.821659, 5.642783, 9.974791], [2.808733, 5.669195, 17.924489], [5.625463, 2.81272, 2.006746], [5.642841, 2.821283, 9.974791], [5.636956, 2.841718, 17.934689], [2.82899, -0.001652, 5.990419], [2.821341, 0.000217, 13.964708], [-0.000248, 2.819808, 5.990243], [0.000159, 2.821717, 13.964708], [0.021244, 2.906234, 22.035181], [1.310532, 1.542561, 23.755766], [1.155121, 1.67032, 31.777131], [1.15253, 1.670647, 39.986236], [4.025548, 1.136763, 24.275802], [3.976621, 1.15118, 32.628831], [3.974693, 1.150042, 40.836874], [4.158458, 1.266517, -0.005884], [1.796643, 4.55055, 23.702237], [1.666379, 4.49182, 31.777131], [1.666345, 4.492982, 39.984215], [4.489604, 3.992757, 24.476285], [4.487879, 3.97268, 32.628831], [4.487012, 3.971678, 40.838524], [4.399726, 4.144948, -0.015775], [0.518239, 0.119389, 26.077168], [0.534611, 0.151679, 34.254669], [0.521161, 0.14645, 42.447714], [2.317361, 2.971441, 26.071078], [2.286889, 2.973179, 34.254669], [2.29275, 2.971442, 42.444404], [1.168839, 1.667376, 28.528606], [1.155121, 1.67032, 36.732207], [1.10157, 1.706768, 44.8725], [3.989179, 1.151765, 27.664983], [3.976621, 1.15118, 35.880507], [3.938791, 1.106072, 44.126072], [1.67823, 4.489693, 28.537051], [1.666379, 4.49182, 36.732207], [1.710963, 4.534573, 44.873966], [4.512547, 3.957379, 27.695456], [4.487879, 3.97268, 35.880507], [4.523132, 3.928591, 44.14135], [5.338591, 5.627712, 21.879889], [5.110008, 5.49332, 30.158944], [5.108389, 5.491321, 38.358045], [5.225528, 5.56189, 46.540835], [3.363951, 2.666218, 30.160006], [3.356111, 2.669821, 38.358045], [3.247739, 2.696829, 46.512342], [0.068645, -0.043066, 24.039054], [0.0, 0.0, 32.202981], [-0.005256, -0.001044, 40.398759], [2.817711, 2.823845, 24.046961], [2.8215, 2.8215, 32.202981], [2.823312, 2.820712, 40.399827], [2.824271, 2.852502, -0.009085], [0.005665, -0.004814, 28.109613], [0.0, 0.0, 36.306357], [0.018675, -0.012219, 44.483459], [2.840838, 2.825969, 28.111821], [2.8215, 2.8215, 36.306357], [2.794307, 2.811536, 44.491376], [2.894598, 5.444579, 26.024112], [2.881325, 5.426363, 34.254669], [2.872672, 5.418926, 42.454679], [5.613397, 2.60132, 26.048997], [5.583175, 2.604863, 34.254669], [5.585521, 2.596996, 42.458186], [2.798851, 0.216594, 22.140617], [2.764248, 0.21779, 30.152536], [2.761675, 0.216637, 38.358045], [2.801355, 0.172595, 46.53946], [0.066768, 3.038543, 30.145564], [0.059825, 3.038137, 38.358045], [-0.021466, 2.967573, 46.546033]]}}, "run_times": ["r²SCAN relaxation of a strained layer in the DFT code, 4 runs (20 atoms): 20 to 74 s each on 16 vCPUs (AMD EPYC, Intel Xeon).", "r²SCAN bands and permittivity of a strained layer in the DFT code, 2 runs (20 atoms): 50 to 118 s each on 16 vCPUs (AMD EPYC, Intel Xeon).", "r²SCAN, HSE06, dielectric-dependent hybrid and spin–orbit levels of a strained layer in the DFT code, 2 runs (20 atoms): 105 to 152 s each on 16 vCPUs (AMD EPYC).", "r²SCAN relaxation of the superlattice (120 atoms): 150 s on 16 vCPUs (AMD EPYC)."]}